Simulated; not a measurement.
{"formula": "CrVO5", "space_group": "Pnma", "property": "phonon spectrum", "method": {"name": "harmonic phonons by finite displacements in r²SCAN+U", "program": "The DFT code for the forces and phonopy 4.13 for the interpolation, with our own scripts for the force constants and sums", "known_error": "In our tests of r²SCAN on magnetic insulators, mostly with a U, the highest optical frequency at Γ, without any longitudinal shift, was typically 1% from the measured one and at worst 35% (17 crystals), and the entropy, which lacks the spins' part, up to 22% too low (4)."}, "notes": ["The force constants are from frozen waves at 8 distinct wavevectors, on a superlattice that is at least 13 Å across.", "Its magnetic state has less symmetry than its space group, as has any distortion that comes with it, which can split modes, and where it makes two kinds of one named point, the softer is listed.", "The LO–TO splitting is from Born charges and ε∞ found by perturbation theory with PBEsol+U, on the crystal as relaxed in PBEsol+U, with a U of 2.8 eV on Cr and 2.4 eV on V, so the longitudinal modes and the highest frequency are less sure than the rest.", "The sums over the modes are given whether or not the crystal survives to each temperature, and leave out anharmonicity, thermal expansion and the spins' part.", "An instability between the calculated wavevectors could be missed, as could a weak one to a uniform strain.", "The Debye temperature is that of a Debye spectrum with the same mean frequency, and can lie far from the usual one, which rests on the sound waves.", "The dispersion's lines are in the reciprocal axes of the conventional cell, and run from Γ up to the wave that doubles the primitive cell. A point with * is interpolated, which is least sure for the lowest branches, and can make a real mode imaginary. At ζ = 0 the longitudinal modes have their shift for that direction. The moments make some equivalent directions unlike. Each line is only one of those, and its indices don't say which.", "Wavevectors q are in the reciprocal axes of the conventional cell.", "The remaining notes are on the crystal's structure and ground state.", "r²SCAN+U can choose the wrong magnetic order, or give one to a crystal that really has none.", "A U can give moments to a compound with one d electron that really has none, as it does the metal SrVO₃, and VO₂, whose ions really pair."], "structure": {"cell": {"a": 7.355, "b": 6.558, "c": 7.669}, "sites": [["Cr", "4c", 0.122, 0.25, 0.1246], ["V", "4c", 0.3387, 0.25, 0.737], ["O", "4c", 0.1234, 0.25, 0.6921], ["O", "4c", 0.296, 0.25, 0.9932], ["O", "4c", 0.4399, 0.25, 0.4996], ["O", "8d", 0.1244, 0.0459, 0.25]], "relaxed_in": "r²SCAN+U (U = 1 eV on Cr and 1 eV on V)", "starting_structure": "a calculated one from the Alexandria database"}, "values": {"has_imaginary_modes": false, "highest_frequency_cm-1": 1023, "optical_frequencies_at_gamma_cm-1": [47, 61, 80, 82, 88, 122, 123, 125, 144, 144, 145, 145, 147, 151, 174, 180, 194, 211, 216, 220, 227, 235, 237, 238, 258, 266, 266, 267, 268, 275, 276, 292, 292, 299, 303, 315, 332, 332, 334, 342, 350, 353, 363, 366, 370, 375, 381, 383, 389, 391, 395, 397, 406, 410, 415, 425, 431, 449, 460, 462, 465, 828, 830, 864, 866, 867, 867, 870, 872, 878, 880, 880, 889, 895, 898, 922, 922, 924, 982, 1014, 1023], "frequencies_at_zone_boundary_cm-1": {"q = (1/2, 0, 1/2)": [40, 40, 62, 62, 77, 77, 108, 108, 118, 118, 135, 135, 146, 146, 150, 150, 159, 159, 178, 178, 196, 196, 211, 211, 254, 254, 258, 258, 267, 267, 276, 276, 284, 284, 288, 288, 303, 303, 317, 317, 333, 333, 343, 343, 362, 362, 364, 364, 375, 375, 388, 388, 392, 392, 395, 395, 426, 426, 430, 430, 457, 457, 462, 462, 864, 864, 869, 869, 870, 870, 874, 874, 878, 878, 887, 887, 910, 910, 914, 914, 984, 984, 1011, 1011], "q = (0, 0, 1/2)": [49, 49, 66, 66, 66, 66, 83, 83, 109, 109, 119, 119, 130, 130, 148, 148, 177, 177, 185, 185, 219, 219, 219, 219, 237, 237, 258, 258, 266, 266, 266, 266, 278, 278, 284, 284, 310, 310, 328, 328, 334, 334, 349, 349, 358, 358, 367, 367, 377, 377, 390, 390, 395, 395, 408, 408, 421, 421, 425, 425, 453, 453, 464, 464, 830, 830, 866, 866, 872, 872, 873, 873, 879, 879, 891, 891, 894, 894, 922, 922, 980, 980, 1020, 1020], "q = (1/2, 0, 0)": [51, 51, 75, 75, 79, 79, 88, 88, 116, 116, 128, 128, 132, 132, 165, 165, 168, 168, 176, 176, 213, 213, 221, 221, 226, 226, 261, 261, 267, 267, 273, 273, 281, 281, 291, 291, 305, 305, 334, 334, 339, 339, 344, 344, 359, 359, 363, 363, 370, 370, 387, 387, 397, 397, 399, 399, 419, 419, 423, 423, 453, 453, 459, 459, 865, 865, 868, 868, 874, 874, 874, 874, 882, 882, 886, 886, 907, 907, 923, 923, 995, 995, 1007, 1007], "q = (0, 1/2, 1/2)": [56, 56, 61, 61, 83, 83, 128, 129, 132, 132, 138, 139, 160, 160, 166, 167, 201, 201, 203, 204, 209, 210, 212, 213, 240, 241, 253, 254, 267, 267, 272, 274, 275, 276, 287, 288, 310, 312, 314, 315, 331, 332, 337, 338, 353, 354, 365, 366, 374, 375, 381, 382, 395, 395, 416, 419, 427, 428, 430, 430, 454, 455, 465, 466, 830, 830, 857, 858, 862, 862, 868, 868, 878, 878, 900, 900, 911, 913, 921, 922, 990, 990, 1020, 1020], "q = (0, 1/2, 0)": [69, 69, 80, 80, 99, 99, 112, 112, 129, 129, 146, 146, 148, 148, 166, 166, 186, 186, 195, 195, 201, 201, 224, 224, 251, 251, 255, 255, 260, 260, 273, 273, 280, 280, 301, 301, 306, 306, 325, 325, 327, 327, 341, 341, 353, 353, 370, 370, 379, 379, 380, 380, 398, 398, 401, 401, 412, 412, 442, 442, 448, 448, 471, 471, 828, 828, 861, 861, 863, 863, 871, 871, 872, 872, 903, 903, 917, 917, 923, 923, 986, 986, 1021, 1021], "q = (1/2, 1/2, 1/2)": [77, 77, 77, 77, 119, 119, 119, 119, 138, 138, 138, 138, 165, 165, 165, 165, 174, 174, 174, 174, 211, 211, 212, 212, 251, 251, 252, 252, 274, 274, 275, 275, 293, 293, 294, 294, 312, 312, 313, 313, 325, 325, 326, 326, 358, 358, 359, 359, 379, 379, 380, 380, 397, 397, 398, 398, 429, 429, 430, 430, 461, 461, 462, 462, 859, 859, 860, 860, 872, 872, 872, 872, 886, 886, 886, 886, 916, 916, 917, 917, 1003, 1003, 1004, 1004], "q = (1/2, 1/2, 0)": [87, 87, 87, 87, 126, 126, 127, 127, 134, 134, 134, 134, 147, 147, 148, 148, 180, 180, 180, 180, 218, 218, 218, 218, 247, 247, 248, 248, 276, 276, 277, 277, 286, 286, 286, 286, 311, 311, 312, 312, 337, 337, 338, 338, 360, 360, 360, 360, 380, 380, 381, 381, 398, 398, 399, 399, 425, 425, 426, 426, 454, 454, 455, 455, 860, 860, 861, 861, 873, 873, 873, 873, 886, 886, 887, 887, 920, 920, 920, 920, 1002, 1002, 1004, 1004]}, "dispersion_cm-1": {"(ζ, 0, 0)": {"ζ = 0": [0, 0, 0, 47, 61, 80, 82, 88, 122, 123, 125, 144, 144, 145, 145, 147, 151, 174, 180, 199, 211, 216, 220, 227, 235, 237, 238, 258, 266, 267, 267, 274, 276, 292, 292, 299, 303, 315, 316, 332, 332, 334, 342, 350, 353, 363, 366, 370, 375, 381, 383, 389, 391, 395, 400, 406, 410, 418, 425, 431, 449, 460, 463, 465, 829, 864, 865, 866, 867, 867, 870, 878, 880, 880, 889, 895, 898, 922, 922, 924, 982, 989, 1014, 1023], "ζ = 1/4*": [30, 40, 51, 61, 65, 79, 88, 102, 107, 121, 125, 129, 141, 146, 146, 149, 166, 172, 178, 186, 215, 219, 219, 220, 231, 233, 250, 263, 264, 265, 266, 275, 278, 288, 288, 297, 301, 320, 324, 325, 336, 338, 345, 349, 353, 363, 365, 369, 372, 373, 388, 389, 391, 395, 399, 404, 413, 419, 423, 429, 450, 459, 461, 461, 850, 864, 865, 867, 869, 870, 874, 877, 878, 880, 886, 895, 896, 919, 922, 923, 984, 995, 1008, 1020], "ζ = 1/2": [51, 51, 75, 75, 79, 79, 88, 88, 116, 116, 128, 128, 132, 132, 165, 165, 168, 168, 176, 176, 213, 213, 221, 221, 226, 226, 261, 261, 267, 267, 273, 273, 281, 281, 291, 291, 305, 305, 334, 334, 339, 339, 344, 344, 359, 359, 363, 363, 370, 370, 387, 387, 397, 397, 399, 399, 419, 419, 423, 423, 453, 453, 459, 459, 865, 865, 868, 868, 874, 874, 874, 874, 882, 882, 886, 886, 907, 907, 923, 923, 995, 995, 1007, 1007]}, "(0, ζ, 0)": {"ζ = 0": [0, 0, 0, 47, 61, 80, 82, 88, 122, 123, 125, 144, 144, 145, 145, 147, 151, 174, 180, 194, 211, 216, 220, 227, 235, 237, 238, 258, 266, 267, 268, 275, 276, 286, 292, 292, 299, 303, 332, 332, 334, 335, 342, 350, 353, 363, 366, 375, 379, 383, 389, 391, 395, 397, 406, 410, 415, 425, 429, 431, 449, 460, 462, 465, 829, 830, 864, 866, 867, 870, 872, 878, 880, 880, 889, 895, 898, 922, 922, 924, 970, 982, 1014, 1023], "ζ = 1/4*": [37, 39, 77, 80, 89, 94, 104, 110, 113, 130, 130, 138, 140, 156, 156, 160, 176, 179, 190, 190, 193, 214, 215, 220, 234, 238, 243, 258, 263, 267, 270, 286, 287, 290, 292, 295, 297, 301, 312, 321, 330, 340, 351, 355, 357, 360, 371, 373, 374, 379, 392, 394, 395, 396, 400, 400, 412, 414, 430, 436, 455, 457, 465, 466, 828, 829, 860, 864, 865, 867, 872, 874, 874, 875, 897, 900, 908, 921, 922, 922, 978, 984, 1016, 1023], "ζ = 1/2": [69, 69, 80, 80, 99, 99, 112, 112, 129, 129, 146, 146, 148, 148, 166, 166, 186, 186, 195, 195, 201, 201, 224, 224, 251, 251, 255, 255, 260, 260, 273, 273, 280, 280, 301, 301, 306, 306, 325, 325, 327, 327, 341, 341, 353, 353, 370, 370, 379, 379, 380, 380, 398, 398, 401, 401, 412, 412, 442, 442, 448, 448, 471, 471, 828, 828, 861, 861, 863, 863, 871, 871, 872, 872, 903, 903, 917, 917, 923, 923, 986, 986, 1021, 1021]}, "(0, 0, ζ)": {"ζ = 0": [0, 0, 0, 47, 61, 80, 82, 88, 122, 123, 125, 144, 144, 145, 145, 147, 151, 174, 181, 194, 211, 216, 220, 227, 235, 237, 238, 258, 267, 267, 267, 268, 275, 276, 292, 292, 299, 315, 319, 332, 334, 342, 345, 350, 353, 363, 366, 370, 375, 381, 383, 389, 391, 397, 406, 410, 415, 417, 425, 435, 449, 460, 462, 465, 829, 830, 864, 866, 867, 867, 872, 878, 880, 880, 889, 893, 895, 898, 922, 924, 974, 982, 1016, 1023], "ζ = 1/4*": [29, 34, 39, 53, 54, 91, 91, 91, 100, 111, 125, 129, 136, 142, 144, 155, 162, 177, 182, 190, 214, 218, 219, 225, 230, 239, 251, 258, 265, 266, 267, 267, 276, 276, 286, 295, 298, 317, 320, 331, 334, 340, 347, 350, 353, 363, 364, 369, 375, 380, 386, 390, 390, 402, 403, 409, 417, 420, 425, 432, 450, 459, 461, 466, 829, 830, 865, 867, 868, 869, 872, 877, 879, 880, 888, 893, 895, 896, 922, 923, 976, 982, 1017, 1022], "ζ = 1/2": [49, 49, 66, 66, 66, 66, 83, 83, 109, 109, 119, 119, 130, 130, 148, 148, 177, 177, 185, 185, 219, 219, 219, 219, 237, 237, 258, 258, 266, 266, 266, 266, 278, 278, 284, 284, 310, 310, 328, 328, 334, 334, 349, 349, 358, 358, 367, 367, 377, 377, 390, 390, 395, 395, 408, 408, 421, 421, 425, 425, 453, 453, 464, 464, 830, 830, 866, 866, 872, 872, 873, 873, 879, 879, 891, 891, 894, 894, 922, 922, 980, 980, 1020, 1020]}}, "density_of_states": {"bin_width_cm-1": 100, "percent_of_modes": [7, 17, 19, 22, 11, 0, 0, 0, 14, 7, 2]}, "mean_frequency_cm-1": 421, "mean_frequency_by_element_cm-1": {"Cr": 450, "V": 303, "O": 439}, "debye_temperature_of_the_mean_frequency_K": 808, "widest_gap_cm-1": 357, "branch_groups": [{"branches": 64, "range_cm-1": [0, 471], "kinetic_energy_percent": {"O": 70, "V": 17, "Cr": 13}}, {"branches": 16, "range_cm-1": [828, 924], "kinetic_energy_percent": {"O": 76, "Cr": 20}}, {"branches": 4, "range_cm-1": [970, 1023], "kinetic_energy_percent": {"O": 76, "Cr": 16}}], "zero_point_energy_meV_per_atom": 78.4, "vibrational_free_energy_meV_per_atom": {"50 K": 78, "100 K": 77, "200 K": 68, "298 K": 53, "600 K": -29, "1000 K": -190}, "vibrational_entropy_J_per_K_mol_atoms": {"50 K": 1.2, "100 K": 4.5, "200 K": 12.0, "298 K": 18.3, "600 K": 32.5, "1000 K": 44.4}, "isochoric_heat_capacity_J_per_K_mol_atoms": {"50 K": 2.6, "100 K": 7.4, "200 K": 14.1, "298 K": 17.7, "600 K": 22.3, "1000 K": 23.9}, "isochoric_specific_heat_at_298_K_J_per_g_K": 0.678, "mean_on_site_force_constant_N_per_m": {"Cr": 949, "V": 408, "O": 262}, "rms_displacement_along_one_axis_at_298_K_Å": {"Cr": 0.079, "V": 0.082, "O": 0.114}, "rms_displacement_along_one_axis_at_0_K_Å": {"Cr": 0.039, "V": 0.041, "O": 0.064}, "rms_displacement_by_axis_at_298_K_Å": {"Cr": {"a": 0.084, "b": 0.074, "c": 0.081}, "V": {"a": 0.075, "b": 0.078, "c": 0.091}, "O": {"a": 0.112, "b": 0.118, "c": 0.11}}}, "ground_state": {"method": "r²SCAN+U", "program": "dft", "energy_above_hull_meV_per_atom": 90, "magnetic_order": "antiferromagnetic"}, "notes_on_the_results": {"notes": ["The optical frequencies at Γ are without the shift of the longitudinal modes, which takes none above the highest.", "The zone's boundary is listed only where a wave doubles the cell. The softest mode there has 53% of its kinetic energy on O, 27% on V and 20% on Cr, and moves the atoms mostly along b. O moves furthest.", "The forces are those of its calculated antiferromagnetic order at 0 K.", "The remaining notes are on the crystal's structure and ground state.", "Another structure of this formula, one built by analogy with a form of VMoO₅, in space group P4/n, lies 13 meV per atom below the crystal."]}, "run_times": {"this_property": ["r²SCAN+U single point, 190 runs (spin-polarised): from 27 s (56 atoms, 32 k-points) to 6.6 min (112 atoms, 16 k-points) on 16 vCPUs, summing to 7.5 h.", "PBEsol+U single point, 4 runs (56 atoms, spin-polarised): from 16 s (54 k-points) to 36 s (3×3×3 k-mesh) on 16 vCPUs, summing to 92 s.", "PBEsol+U search for the lowest filling of the orbitals (56 atoms, 4 k-points, spin-polarised, light settings): 50 s on 4 vCPUs (Intel Xeon).", "PBEsol+U relaxation, 2 runs (56 atoms, spin-polarised): 35 s (24 k-points, 2 steps) and 53 s (3×3×3 k-mesh, 7 steps) on 16 vCPUs (Intel Xeon).", "PBEsol+U single point with band energies, 2 runs (56 atoms, 54 k-points, spin-polarised): 57 s (bands at 89 k-points) and 2.5 min (bands at 39 k-points) on 16 vCPUs.", "PBEsol+U DFPT permittivity and Born charges with their ground state (56 atoms, 32 k-points, further k-points of its own for the field's response, spin-polarised): 8.5 min on 16 vCPUs (Intel Xeon).", "phonopy, phonon spectrum and thermal properties from given force constants (28 atoms): 20 s on 4 vCPUs (Intel Xeon).", "phonopy, phonon density of states from given force constants (28 atoms): 6 s on 4 vCPUs (Intel Xeon).", "phonopy, phonon dispersion from given force constants (28 atoms): 2 s on 4 vCPUs (Intel Xeon).", "Together these used 123 vCPU-hours."]}}